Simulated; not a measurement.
{"formula": "Lu2W3O12", "space_group": "C2/c", "property": "elastic stiffness", "method": {"name": "r²SCAN, from the stresses under strains of about 1% with the atoms relaxed, at 0 K", "program": "dft", "known_error": "In our tests of r²SCAN on semiconductors and insulators without moments, the bulk modulus was typically 6% from the measured one (167 crystals), and the shear modulus 4%, mostly too high (57)."}, "notes": ["The constants are the independent ones, in Voigt's notation, with x along a and y in the plane of a and b.", "The first three moduli are a polycrystal's, as Hill's means of Reuss's and Voigt's bounds, and they give the sound speeds and the Debye temperature. The hydrostatic bulk modulus is a single crystal's, in the limit of zero pressure. The minimum conductivity is Cahill's estimate of what vibrations alone would carry in the same solid fully disordered, at high temperature, and isn't the crystal's.", "An elastically stable crystal can still have unstable vibrations.", "The values leave out spin–orbit coupling.", "The remaining notes are on the crystal's structure and ground state.", "In a wide-gap oxide of Ti, V, Nb, Ta, Mo or W, the gap in r²SCAN is typically 0 to 15% below the measured edge of absorption, by our tests."], "values": {"bulk_modulus_GPa": 86.7, "shear_modulus_GPa": 41.5, "young_modulus_GPa": 107, "poisson_ratio": 0.29, "elastically_stable": true, "elastic_constants_GPa": {"C11": 171, "C12": 33.6, "C13": 64.7, "C22": 135, "C23": 65.0, "C33": 155, "C44": 39.8, "C55": 35.5, "C66": 42.8, "C15": 4.3, "C25": 6.4, "C35": -16.4, "C46": 1.1}, "density_g_per_cm3": 8.23, "hydrostatic_bulk_modulus_GPa": 85.8, "bulk_modulus_bounds_GPa": [85.8, 87.6], "shear_modulus_bounds_GPa": [39.5, 43.5], "universal_anisotropy_index": 0.53, "bulk_over_shear_modulus": 2.09, "young_moduli_along_x_y_z_GPa": [141, 103, 98.1], "linear_compressibilities_along_x_y_z_per_TPa": [3.82, 5.17, 2.66], "longitudinal_sound_speed_km_per_s": 4.16, "transverse_sound_speed_km_per_s": 2.25, "mean_sound_speed_km_per_s": 2.51, "debye_temperature_K": 318, "minimum_lattice_thermal_conductivity_W_per_m_K": 0.87}, "structure": {"cell": {"a": 7.497, "b": 11.179, "c": 11.154, "beta": 109.21}, "sites": [["Lu", "8f", 0.1661, 0.1234, 0.0919], ["W", "4e", 0, 0.8699, 0.25], ["W", "8f", 0.1478, 0.3902, 0.5548], ["O", "8f", 0.0517, 0.2806, 0.4399], ["O", "8f", 0.0636, 0.4618, 0.9217], ["O", "8f", 0.1307, 0.0483, 0.4575], ["O", "8f", 0.1304, 0.2073, 0.8954], ["O", "8f", 0.1726, 0.0379, 0.7216], ["O", "8f", 0.2243, 0.3147, 0.7048]], "relaxed_in": "r²SCAN", "starting_structure": "a calculated one from the Materials Project"}, "ground_state": {"method": "r²SCAN", "program": "dft", "energy_above_hull_meV_per_atom": 0, "magnetic_order": "none"}, "run_times": {"this_property": ["r²SCAN relaxation in a fixed cell for the elastic constants, 9 runs (34 atoms, 45 k-points): from 14 s (3 steps) to 1.9 min (6 steps) on 16 vCPUs, summing to 8.2 min."]}}